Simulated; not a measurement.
{"formula": "ScFe6Si6", "space_group": "P6/mmm", "property": "magnetocrystalline anisotropy and orbital moments", "method": {"name": "r²SCAN with spin–orbit coupling, in the projected form, by second variation, summed by tetrahedra, without the spins' canting", "program": "dft", "known_error": "On 20 ferromagnetic metals in our tests, given their measured structures and orders, it had the measured easy direction for 16 and the anisotropy constant within a factor of two for 10, but another order can reverse its sign. r²SCAN has no unique form for spins that can tilt. On 60 random magnets with small cells, in the DFT code but with smearing, older PAW data and coarser k-meshes, the spin–orbit part in its multicollinear form, which we trust less, differed from the projected form's by a median of 21%, and had the other sign for 6."}, "notes": ["The anisotropy is for 0 K, and includes the dipolar energy. We haven't tested the orbital moments against measurements.", "An element's sites are numbered as they come in the structure.", "The remaining notes are on the crystal's structure and ground state.", "r²SCAN puts the magnetic metals Cr, Fe and Co too low in energy beside many of their compounds, so one that has been made can seem unstable, most of all where that element is among its competing phases.", "r²SCAN can give a metal moments that are too large, or that the real one lacks, and can choose the wrong order."], "structure": {"cell": {"a": 4.897, "c": 7.835}, "sites": [["Sc", "1a", 0, 0, 0], ["Fe", "6i", 0.5, 0, 0.2497], ["Si", "2c", "1/3", "2/3", 0], ["Si", "2d", "1/3", "2/3", 0.5], ["Si", "2e", 0, 0, 0.3478]], "relaxed_in": "r²SCAN", "starting_structure": "a guess, made by putting other elements into another crystal's structure, and relaxing or resizing it with learned potentials"}, "values": {"anisotropy_constant_MJ_per_m3": 0.25, "anisotropy_energy_meV_per_magnetic_atom": 0.042, "easy_axis": "c", "direction_is_clear_of_the_k_point_error": true, "orbital_moments_μB": {"spins along c": {"Fe": 0.043, "Si3": -0.004}, "spins along a": {"Fe": 0.044, "Si3": -0.001}}}, "ground_state": {"method": "r²SCAN", "program": "dft", "energy_above_hull_meV_per_atom": 5, "magnetic_order": "antiferromagnetic"}, "notes_on_the_results": {"notes": ["In the calculated order, spins are parallel out to 2.45 Å, and opposed in all of the Fe–Fe pairs at 3.92 Å and in none at 4.24 Å. The real crystal's pattern can be another.", "Spin–orbit coupling is added to the collinear state by second variation. In r²SCAN the spin moments within atomic spheres are Fe ±2.25, Si3 ±0.05 μB.", "The easy axis is c. Spins at right angles to it, along a, cost 0.042 meV per magnetic atom more, so K = 0.250 MJ/m³, to within about 0.033 from the k-points and how they are summed.", "In meV per magnetic atom, the energy along a less that along c is made of +0.153 from spin–orbit coupling in second variation with smearing, −0.011 from removing the smearing and −0.100 from the dipolar fields between the atoms (without a sample's shape). Half the change in each element's spin–orbit energy is Sc −0.003, Fe +0.156, Si −0.001. That splits what two elements cause together equally between them, and would add up to the first part if second order were exact.", "Orbital moments are means over a site's atoms, projected on orthogonalised (Löwdin) atomic orbitals, in second variation, and positive where parallel to the atom's spin.", "The dipolar part is summed over the spin density of the run without spin–orbit coupling. It leaves out each atom's field on itself, taking an atom to be all the points that lie nearest to it.", "In its projected form, r²SCAN sees the spin density only along the direction that is being tested, so a tilt of the spins away from that direction has no exchange field. Symmetry lets the spins cant when they lie along some of these directions. The projected form leaves out the energy of that canting, which can exceed the whole anisotropy, and reverse its sign.", "The finest k-mesh has 8,640 points. The directions' energies are summed on it by tetrahedra, which have no smearing but converge more slowly with the k-mesh. The density, the spin and orbital moments and the elements' shares have a Gaussian smearing of 0.1 eV. The PAW data and the cutoff, of 561 eV, are the defaults of the DFT code."]}, "run_times": {"this_property": ["r²SCAN single point (13 atoms, 320 k-points, spin-polarised): 1.7 min on 4 vCPUs (Intel Xeon).", "NumPy and SciPy, dipolar sum over the spin density: 23 s on 4 vCPUs (Intel Xeon).", "r²SCAN single point with force-theorem magnetic anisotropy, continued from the converged state, 2 runs (13 atoms, 320 k-points, spin-polarised): 14 min (2,560-point k-mesh for the non-self-consistent bands) and 34 min (8,640-point k-mesh for the non-self-consistent bands) on 4 vCPUs (Intel Xeon).", "Together these used 3.4 vCPU-hours."]}}